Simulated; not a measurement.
{"formula": "CrGeVO6", "space_group": "P4_2nm", "property": "phonon spectrum", "method": {"name": "harmonic phonons by finite displacements in r²SCAN+U", "program": "The DFT code for the forces and phonopy 4.13 for the interpolation, with our own scripts for the force constants and sums", "known_error": "In our tests of r²SCAN on magnetic insulators, mostly with a U, the highest optical frequency at Γ, without any longitudinal shift, was typically 1% from the measured one and at worst 35% (17 crystals), and the entropy, which lacks the spins' part, up to 22% too low (4)."}, "notes": ["The force constants are from frozen waves at 6 distinct wavevectors, on a superlattice that is at least 8 Å across.", "The LO–TO splitting is from Born charges and ε∞ found by perturbation theory with PBEsol+U, on the crystal as relaxed in PBEsol+U, with a U of 2.8 eV on Cr and 2.4 eV on V, so the longitudinal modes and the highest frequency are less sure than the rest.", "On a superlattice under 10 Å across the displacements may be off by 5% or more, since it has few of the long waves on which they rest.", "The sums over the modes are given whether or not the crystal survives to each temperature, and leave out anharmonicity, thermal expansion and the spins' part.", "An instability between the calculated wavevectors could be missed, as could a weak one to a uniform strain.", "The Debye temperature is that of a Debye spectrum with the same mean frequency, and can lie far from the usual one, which rests on the sound waves.", "The dispersion's lines are in the reciprocal axes of the conventional cell, and run from Γ up to the wave that doubles the primitive cell. A point with * is interpolated, which is least sure for the lowest branches, and can make a real mode imaginary. At ζ = 0 the longitudinal modes have their shift for that direction. On a superlattice under 10 Å across, a low mode with * can be off by half or more, as one was in our test of HfVGe.", "The remaining notes are on the crystal's structure and ground state.", "In our tests on oxides, the gap in r²SCAN with a U missed measured ones by 0.5 eV on average, and was about as often too wide as too narrow.", "r²SCAN+U can choose the wrong magnetic order, or give one to a crystal that really has none."], "structure": {"cell": {"a": 4.488, "c": 8.626}, "sites": [["Cr", "2a", 0, 0, 0], ["Ge", "2a", 0, 0, 0.3323], ["V", "2a", 0, 0, 0.672], ["O", "4c", 0.1883, 0.1883, 0.4992], ["O", "4c", 0.1975, 0.1975, 0.1714], ["O", "4c", 0.1994, 0.1994, 0.8222]], "relaxed_in": "r²SCAN+U (U = 1 eV on Cr and 1 eV on V)", "starting_structure": "a calculated one from the Alexandria database"}, "values": {"has_imaginary_modes": false, "highest_frequency_cm-1": 822, "optical_frequencies_at_gamma_cm-1": [84, 84, 150, 198, 198, 216, 246, 246, 247, 268, 268, 280, 307, 307, 325, 325, 334, 347, 351, 351, 362, 378, 382, 382, 397, 427, 440, 457, 457, 464, 475, 475, 506, 506, 521, 549, 549, 567, 575, 576, 576, 583, 628, 631, 656, 656, 705, 734, 741, 784, 822], "frequencies_at_zone_boundary_cm-1": {"Z": [62, 62, 94, 94, 180, 180, 184, 184, 186, 186, 221, 221, 273, 273, 288, 288, 332, 332, 337, 337, 340, 340, 351, 351, 369, 369, 419, 419, 449, 449, 454, 454, 478, 478, 506, 506, 543, 543, 552, 552, 574, 574, 581, 581, 624, 624, 656, 656, 708, 708, 740, 740, 807, 807], "M": [84, 84, 120, 120, 166, 166, 191, 191, 229, 229, 260, 260, 300, 300, 309, 309, 329, 329, 334, 334, 343, 343, 358, 358, 362, 362, 378, 378, 405, 405, 473, 473, 478, 478, 485, 485, 510, 510, 529, 529, 538, 538, 570, 570, 603, 603, 665, 665, 728, 728, 759, 759, 783, 783], "A": [98, 98, 118, 118, 169, 169, 228, 231, 247, 247, 272, 273, 276, 276, 294, 298, 298, 302, 302, 308, 328, 337, 357, 359, 360, 360, 408, 408, 408, 422, 466, 466, 470, 497, 497, 498, 510, 517, 517, 519, 549, 549, 561, 573, 600, 600, 664, 664, 717, 743, 754, 762, 765, 794], "R": [142, 142, 164, 164, 190, 190, 196, 196, 221, 221, 229, 229, 288, 288, 295, 295, 307, 307, 319, 319, 328, 328, 338, 338, 393, 393, 409, 409, 435, 435, 451, 451, 471, 471, 513, 513, 522, 522, 556, 556, 584, 584, 602, 602, 637, 637, 655, 655, 692, 692, 763, 763, 785, 785], "X": [142, 142, 172, 172, 187, 187, 202, 202, 204, 204, 222, 222, 265, 265, 286, 286, 307, 307, 333, 333, 353, 353, 378, 378, 391, 391, 404, 404, 429, 429, 441, 441, 489, 489, 498, 498, 512, 512, 551, 551, 580, 580, 605, 605, 632, 632, 668, 668, 697, 697, 743, 743, 799, 799]}, "dispersion_cm-1": {"(ζ, 0, 0)": {"ζ = 0": [0, 0, 0, 84, 86, 150, 198, 199, 216, 246, 247, 265, 268, 280, 302, 307, 314, 325, 334, 347, 347, 351, 362, 378, 382, 382, 397, 422, 427, 440, 457, 464, 474, 475, 480, 506, 508, 521, 549, 567, 570, 575, 576, 583, 597, 628, 631, 656, 705, 734, 741, 753, 784, 822], "ζ = 1/4*": [86, 114, 118, 130, 137, 183, 191, 202, 203, 232, 238, 241, 267, 269, 283, 300, 314, 329, 330, 348, 355, 361, 367, 368, 375, 387, 409, 413, 424, 441, 443, 467, 476, 479, 488, 502, 505, 519, 549, 554, 571, 578, 589, 595, 620, 632, 637, 676, 705, 717, 723, 773, 776, 814], "ζ = 1/2": [142, 142, 172, 172, 187, 187, 202, 202, 204, 204, 222, 222, 265, 265, 286, 286, 307, 307, 333, 333, 353, 353, 378, 378, 391, 391, 404, 404, 429, 429, 441, 441, 489, 489, 498, 498, 512, 512, 551, 551, 580, 580, 605, 605, 632, 632, 668, 668, 697, 697, 743, 743, 799, 799]}, "(ζ, ζ, 0)": {"ζ = 0": [0, 0, 0, 84, 86, 150, 198, 199, 216, 246, 247, 265, 268, 280, 302, 307, 314, 325, 334, 347, 347, 351, 362, 378, 382, 382, 397, 422, 427, 440, 457, 464, 474, 475, 480, 506, 508, 521, 549, 567, 570, 575, 576, 583, 597, 628, 631, 656, 705, 734, 741, 753, 784, 822], "ζ = 1/4*": [87, 99, 112, 163, 184, 192, 192, 200, 223, 225, 235, 241, 266, 282, 284, 295, 316, 323, 324, 335, 336, 351, 368, 371, 381, 393, 406, 408, 415, 430, 435, 470, 477, 483, 491, 492, 512, 522, 541, 547, 547, 577, 588, 592, 622, 627, 659, 663, 692, 717, 740, 773, 782, 806], "ζ = 1/2": [84, 84, 120, 120, 166, 166, 191, 191, 229, 229, 260, 260, 300, 300, 309, 309, 329, 329, 334, 334, 343, 343, 358, 358, 362, 362, 378, 378, 405, 405, 473, 473, 478, 478, 485, 485, 510, 510, 529, 529, 538, 538, 570, 570, 603, 603, 665, 665, 728, 728, 759, 759, 783, 783]}, "(0, 0, ζ)": {"ζ = 0": [0, 0, 0, 84, 84, 150, 198, 198, 216, 246, 246, 247, 268, 268, 280, 307, 307, 325, 325, 334, 347, 351, 351, 370, 378, 382, 382, 410, 440, 457, 457, 464, 475, 475, 506, 506, 521, 549, 549, 566, 575, 576, 576, 580, 623, 631, 656, 656, 696, 705, 738, 741, 788, 822], "ζ = 1/4*": [42, 42, 88, 88, 95, 160, 190, 190, 221, 230, 231, 231, 271, 271, 278, 306, 321, 321, 332, 332, 338, 349, 349, 366, 377, 377, 391, 422, 445, 453, 453, 461, 477, 477, 505, 505, 528, 550, 550, 559, 575, 575, 577, 582, 622, 629, 656, 656, 702, 707, 738, 741, 795, 818], "ζ = 1/2": [62, 62, 94, 94, 180, 180, 184, 184, 186, 186, 221, 221, 273, 273, 288, 288, 332, 332, 337, 337, 340, 340, 351, 351, 369, 369, 419, 419, 449, 449, 454, 454, 478, 478, 506, 506, 543, 543, 552, 552, 574, 574, 581, 581, 624, 624, 656, 656, 708, 708, 740, 740, 807, 807]}}, "density_of_states": {"bin_width_cm-1": 50, "percent_of_modes": [0, 1, 4, 7, 9, 7, 13, 8, 8, 8, 9, 8, 4, 4, 4, 5, 1]}, "mean_frequency_cm-1": 422, "mean_frequency_by_element_cm-1": {"Cr": 312, "Ge": 260, "V": 313, "O": 486}, "debye_temperature_of_the_mean_frequency_K": 810, "widest_gap_cm-1": 0, "zero_point_energy_meV_per_atom": 78.5, "vibrational_free_energy_meV_per_atom": {"50 K": 78, "100 K": 78, "200 K": 72, "298 K": 61, "600 K": -9, "1000 K": -155}, "vibrational_entropy_J_per_K_mol_atoms": {"50 K": 0.4, "100 K": 2.3, "200 K": 8.3, "298 K": 14.5, "600 K": 28.8, "1000 K": 40.8}, "isochoric_heat_capacity_J_per_K_mol_atoms": {"50 K": 1.2, "100 K": 5.0, "200 K": 12.9, "298 K": 17.6, "600 K": 22.6, "1000 K": 24.1}, "isochoric_specific_heat_at_298_K_J_per_g_K": 0.583, "mean_on_site_force_constant_N_per_m": {"Cr": 351, "Ge": 375, "V": 373, "O": 250}, "rms_displacement_along_one_axis_at_298_K_Å": {"Cr": 0.054, "Ge": 0.059, "V": 0.062, "O": 0.066}, "rms_displacement_along_one_axis_at_0_K_Å": {"Cr": 0.035, "Ge": 0.034, "V": 0.038, "O": 0.051}, "rms_displacement_by_axis_at_298_K_Å": {"Cr": {"c": 0.049, "perpendicular to c": 0.056}, "Ge": {"c": 0.05, "perpendicular to c": 0.063}, "V": {"c": 0.052, "perpendicular to c": 0.066}, "O": {"c": 0.06, "perpendicular to c": 0.069}}}, "ground_state": {"method": "r²SCAN+U", "program": "dft", "energy_above_hull_meV_per_atom": 58, "magnetic_order": "antiferromagnetic"}, "notes_on_the_results": {"notes": ["The optical frequencies at Γ are without the shift of the longitudinal modes, which takes none above the highest.", "The zone's boundary is listed only where a wave doubles the cell. The softest mode there has 41% of its kinetic energy on Ge, 30% on V and 20% on O, and moves the atoms mostly perpendicular to c.", "The spectrum has no gap wider than 6 cm⁻¹.", "The forces are those of its calculated antiferromagnetic order at 0 K."]}, "run_times": {"this_property": ["r²SCAN+U single point, 74 runs (spin-polarised): from 55 s (36 atoms, 256 k-points) to 12 min (72 atoms, 128 k-points) on 16 vCPUs (AMD EPYC), summing to 4.9 h.", "PBEsol+U single point (36 atoms, 32 k-points, spin-polarised): 15 s on 4 vCPUs (AMD EPYC).", "PBEsol+U single point, 2 runs (36 atoms, spin-polarised): 22 s (6×6×6 k-mesh) and 24 s (147 k-points) on 16 vCPUs (AMD EPYC).", "PBEsol+U relaxation (36 atoms, 75 k-points, spin-polarised, 5 steps): 22 s on 16 vCPUs (AMD EPYC).", "PBEsol+U single point with band energies, 2 runs (36 atoms, 147 k-points, spin-polarised): 21 s (bands at 3 k-points) and 50 s (bands at 58 k-points) on 16 vCPUs (AMD EPYC).", "PBEsol+U DFPT permittivity and Born charges with their ground state (36 atoms, 75 k-points, further k-points of its own for the field's response, spin-polarised): 2.0 min on 16 vCPUs (AMD EPYC).", "phonopy, phonon spectrum and thermal properties from given force constants (18 atoms): 4 s on 4 vCPUs (AMD EPYC).", "phonopy, phonon density of states from given force constants (18 atoms): 2 s on 4 vCPUs (AMD EPYC).", "phonopy, phonon dispersion from given force constants (18 atoms): 2 s on 4 vCPUs (AMD EPYC).", "Together these used 79 vCPU-hours."]}}